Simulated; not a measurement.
{"formula": "Ti4Ge3Si", "space_group": "P2_1/m", "property": "band gap", "method": {"name": "HSE06, without phonons or spin–orbit coupling", "program": "dft", "known_error": "In our tests HSE06 closed several narrow gaps, of up to 0.3 eV, and an optical one of 0.75 eV. A zero can also be false where the real crystal has a lower symmetry."}, "structure": {"cell": {"a": 5.078, "b": 3.701, "c": 13.306, "beta": 90.22}, "sites": [["Ti", "2e", 0.1244, 0.25, 0.3367], ["Ti", "2e", 0.1334, 0.25, 0.8349], ["Ti", "2e", 0.3629, 0.25, 0.5926], ["Ti", "2e", 0.3672, 0.25, 0.0892], ["Ge", "2e", 0.6518, 0.25, 0.7735], ["Ge", "2e", 0.8376, 0.25, 0.5248], ["Ge", "2e", 0.8414, 0.25, 0.0261], ["Si", "2e", 0.6491, 0.25, 0.2731]], "relaxed_in": "r²SCAN", "starting_structure": "an ordered model of a disordered alloy, made by putting other elements into a structure from the Materials Project or the Crystallography Open Database and relaxing it with the learned potential PET-OMat"}, "values": {"band_gap_eV": 0.0}, "ground_state": {"method": "r²SCAN", "program": "dft", "energy_above_hull_meV_per_atom": 32, "band_gap_eV": 0.0, "magnetic_order": "none"}, "notes_on_the_results": {"notes": ["The valence and conduction bands overlap, by at least 0.45 eV."]}, "run_times": {"this_property": ["HSE06 single point with band energies (16 atoms, 70 k-points, bands at 12 k-points): 7.3 min on 16 vCPUs (AMD EPYC)."]}}